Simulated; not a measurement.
{"formula": "Bi3SbTe6", "space_group": "R-3m", "property": "point defect", "of": {"defect": "interstitial H"}, "method": {"name": "DD-RSH-CAM supercell at one k-point, with the atoms relaxed from where r²SCAN+rVV10 left them after a search in PBEsol, and corrected for its size, with r²SCAN+rVV10's changes of energy in a larger supercell of 120 atoms", "program": "VASP 6.6.1, with our DFT code for the band gap and the permittivities, and pydefect 0.10.1 for the correction", "known_error": "Hydrogen's levels were 0.13 eV from measured ones on average in eight semiconductors; those tests had no larger supercell and no relaxation in the hybrid."}, "notes": ["Charges from +3 to −1 were calculated, in a supercell of 60 atoms whose images lie 11.6 Å apart. There, at one mean-value k-point, away from Γ, VASP relaxed 39 defect structures with PBEsol, and then, with r²SCAN+rVV10, the best at each charge that the defect held. A relaxation stops, often at its first step in the second functional, once it is predicted to gain under 4 meV more in the first or 8 meV in the second, and that gain is counted. One that runs out of steps may have up to 50 meV left. The size correction (after Kumagai and Oba) uses a static permittivity of 25 to 124 by axis.", "Only its likeliest places were calculated, so a lower one may have been missed. Only the nearest neighbours are listed, so longer bonds may be left out.", "The remaining notes are on the crystal's structure and ground state.", "The ground state's band edges weren't searched for again with spin–orbit coupling, so its gap with that may be too wide. The ground state's two gaps alone don't show whether spin–orbit coupling has inverted the bands.", "Without spin–orbit coupling, the gap in r²SCAN+rVV10 of a compound of Pb, Bi or Po can be far wider than the real one, as it is in PbTe and Bi₂Te₃.", "With spin–orbit coupling a gap in r²SCAN+rVV10 is usually too narrow, unless the bands are inverted, so it needn't be nearer the real one than the gap without."], "caution": "Some of these results are doubtful; see the notes after them.", "values": {"host_band_gap_eV": 0.55, "stable_charges": [1, -1], "further_charges_may_be_stable": true, "transition_levels": [{"charges": "+1/-1", "above_valence_band_eV": 0.55, "below_conduction_band_eV": 0.0}]}, "structure": {"cell": {"a": 8.737, "c": 31.327}, "sites": [["Bi", "18h", 0.1659, 0.8341, 0.7316], ["Sb", "6c", 0, 0, 0.3972], ["Te", "3a", 0, 0, 0], ["Te", "6c", 0, 0, 0.2126], ["Te", "9e", 0.5, 0, 0], ["Te", "18h", 0.162, 0.838, 0.5481]], "relaxed_in": "r²SCAN+rVV10", "starting_structure": "an ordered model of a disordered alloy, made by putting other elements into a structure from the Materials Project or the Crystallography Open Database and relaxing it with the learned potential PET-OMat"}, "ground_state": {"method": "r²SCAN+rVV10", "program": "our DFT code", "energy_above_hull_meV_per_atom": 0, "magnetic_order": "none"}, "notes_on_the_results": {"notes": ["VASP then relaxed the perfect cell and three of the defect's structures in DD-RSH-CAM, on the same lattice but without dispersion forces. The perfect cell's atoms moved by up to 0.04 Å, which gained 0.05 eV, and the defect's structures were given the same moves beforehand. The valence-band top is the perfect cell's highest level, moved by r²SCAN's step from its k-point to the true top. The gap of 0.55 eV is DD-RSH-CAM's by our DFT code on r²SCAN's structure, less the 0.02 eV by which relaxing narrowed it at the cell's k-point. These values leave out spin–orbit coupling, which narrows the ground state's gap by 0.41 eV. DD-RSH-CAM's share of exact exchange falls from 100% at short range to 4% at long range, which is the inverse of the crystal's electronic permittivity, and is half way between at 0.4 Å.", "With r²SCAN+rVV10, VASP also relaxed the states that are stable or nearly so in a larger supercell, of 120 atoms whose images lie 16.9 Å apart, and corrected them likewise. That changed their energies by −0.01 eV at +1, +0.03 eV at 0 and +0.07 eV at −1. DD-RSH-CAM wasn't run in that cell, and its energies at those charges are given the same changes.", "As the Fermi level rises through the gap, the defect's charge goes from +1 to −1. (+1/−1) lies 0.55 eV above the valence-band top and 0.00 eV below the conduction-band bottom. It takes more than one electron at once, but there the charge 0 lies 0.00 eV higher by a hydrogen-like estimate, so near that a negative U isn't shown.", "Counting from the valence-band top, the study from r²SCAN+rVV10's energies, in HSE06's gap of 0.7 eV, has (+1/−1) at 0.63 eV. That puts (+1/−1) 0.09 eV below HSE06's conduction-band bottom.", "At a charge of +1, it has 1 Te at 1.72 Å. At a charge of −1, it has 1 Sb at 1.75 Å.", "The defect's own relaxation in DD-RSH-CAM gained 0.05 eV at +1, 0.03 eV at 0 and 0.04 eV at −1.", "From H₂ gas at 1000 K and 1 bar, whatever else that would form, H⁺ costs 1.23 eV with the Fermi level at the valence-band top.", "The level (+1/−1) lies so near the conduction-band bottom that the charge −1 may not be stable."]}, "run_times": {"this_property": ["Our DFT code, r²SCAN DFPT permittivity and Born charges with their ground state (20 atoms, 108 k-points, 108-point k-mesh for the density and further k-points of its own for the field's response): 6.7 min on 16 vCPUs (AMD EPYC).", "Our DFT code, RPA@r²SCAN dielectric matrix at one q-point with its ground state (20 atoms, 1 k-point, 2,880 empty bands, 100 eV screening cutoff): 2.0 min on 16 vCPUs (AMD EPYC).", "Our DFT code, DD-RSH-CAM single point (20 atoms, 25 k-points): 3.3 min on 16 vCPUs (AMD EPYC).", "Our DFT code, DD-RSH-CAM's screened stand-in single point with band energies (20 atoms, 25 k-points, bands at 5 k-points): 5.3 min on 32 vCPUs (AMD EPYC).", "Our DFT code, r²SCAN single point (20 atoms, 16 k-points): 9 s on 4 vCPUs (AMD EPYC).", "Our DFT code, r²SCAN single point (20 atoms, 108 k-points): 12 s on 16 vCPUs (AMD EPYC).", "Our DFT code, r²SCAN single point with band energies, 2 runs (20 atoms, 36 k-points): 12 s (bands at 14 k-points) and 15 s (bands at 39 k-points) on 16 vCPUs (AMD EPYC).", "Our DFT code, r²SCAN single point with band energies (20 atoms, 36 k-points, bands at 4 k-points): 22 s on 4 vCPUs (AMD EPYC).", "Our DFT code, HSE06 single point with band energies (20 atoms, 25 k-points, bands at 5 k-points): 4.0 min on 32 vCPUs (AMD EPYC).", "Our DFT code, r²SCAN DFPT Γ-point phonons, permittivity and Born charges with their ground state (20 atoms, 108 k-points, 108-point k-mesh for the density and further k-points of its own for the field's response): 15 min on 16 vCPUs (Intel Xeon).", "pydefect, finite-size charge corrections, 42 runs: 2 to 5 s each on 4 vCPUs, summing to 2.3 min.", "Its runs, timed or not, include those on the perfect crystal, and the semilocal search for the defect's structures."]}}